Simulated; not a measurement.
{"formula": "La4S3", "space_group": "R-3m", "property": "orbital make-up of the electronic states", "method": {"name": "r²SCAN+rVV10, with Löwdin's projections of the states", "program": "our DFT code", "known_error": "In our tests on 61 crystals, our DFT code and VASP agreed within 0.05 eV on a centre and 1 point on a share nine times in ten, but another choice of orbitals often changes a share by 10 to 60% of itself, and typically moves a centre by 0.1 eV, or by 0.3 for an early metal's d and 0.7 for a metal's p."}, "notes": ["Our DFT code projects the states on free atoms' orbitals, made orthogonal by Löwdin's method, and our own script averages over energy, so counts and shares are approximate.", "A shell's centre is the mean energy of the middle 80% of its filled states, over all its element's atoms, and its marks are the means around their 10% and 90% points. Its count includes its share of the bonds, so a formally empty shell has one too.", "Energies are from the Fermi level, and states are counted down to −12 eV, or −17 for La 5d and S 3p. A shell may have gaps between its marks, so its centre is a mean and needn't be a level. Weight in a distant band can pull a mark far out, and the centre too.", "Densities of states are of both spins, and are converged to about 5%, except beside narrow peaks and in dips. Those at the Fermi level are averaged over about 0.1 eV, so beside a steep edge they take in its tail.", "The rest of the states lies in shells that aren't named, such as most elements' outer s, or in no orbital, as between the atoms. Most metals' empty p shells aren't projected on, so their neighbours' counts and shares take in part of that weight.", "The d shell of La is wide enough to take in part of the neighbours' states, so its weight in the filled states and at the Fermi level can be too high.", "The f shell of La is empty in the free atom, so its count is mixed in from other states, and its weight in the filled states and at the Fermi level depends much on the projection."], "caution": "The crystal's structure or ground state is in some doubt; see the notes after the results.", "structure": {"cell": {"a": 4.116, "c": 40.721}, "sites": [["La", "6c", 0, 0, 0.1249], ["La", "6c", 0, 0, 0.376], ["S", "3a", 0, 0, 0], ["S", "6c", 0, 0, 0.2495]], "relaxed_in": "r²SCAN+rVV10", "starting_structure": "a calculated one from the Alexandria database"}, "values": {"filled_shells": {"La 5d": {"electrons_per_atom": 2.1, "centre_eV": -2.64, "lower_mark_eV": null, "upper_mark_eV": -0.3}, "La 4f": {"electrons_per_atom": 0.2, "centre_eV": -2.35, "lower_mark_eV": -4.9, "upper_mark_eV": -0.2}, "S 3p": {"electrons_per_atom": 4.4, "centre_eV": -4.65, "lower_mark_eV": -5.4, "upper_mark_eV": -4.1}}, "states_at_the_fermi_level_per_eV_per_atom": 0.46, "mean_states_per_eV_per_atom_in_ranges_from_the_fermi_level": {"−1.5 to 0 eV": 0.55, "−0.3 to 0 eV": 0.43, "0 to 0.3 eV": 0.85, "0 to 1.5 eV": 1.07}, "shares_at_the_fermi_level_percent": {"La 5d": 74, "La 4f": 14, "S 3p": 4, "the rest": 8}, "states_at_the_fermi_level_per_eV_per_atom_of_its_element": {"La 5d": 0.59, "La 4f": 0.11, "S 3p": 0.044}}, "ground_state": {"method": "r²SCAN+rVV10", "program": "our DFT code", "energy_above_hull_meV_per_atom": 68, "magnetic_order": "antiferromagnetic"}, "notes_on_the_results": {"notes": ["Part of La 5d lies far down, among the s bands, which pull its lower mark down to −8.1 eV, so that isn't given as a value.", "Within 1.5 eV of the Fermi level the density of states, per eV and atom and averaged over about 0.1 eV, is highest (3.00) at the upper end of that range. Within 1.5 eV of the Fermi level it is lowest (0.27) at the lower end of that range.", "The remaining notes are on the crystal's structure and ground state.", "Only some starts reach its moments, and DFT often gives such a metal moments that the real one lacks, so this one's may not be real."]}, "run_times": {"this_property": ["Our DFT code, r²SCAN+rVV10 single point with density of states (7 atoms, 432 k-points, 20×20×20 k-mesh for the density of states, spin-polarised): 5.0 min on 16 vCPUs (Intel Xeon)."]}}